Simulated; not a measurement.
{"formula": "Ni4Pt5Zn", "space_group": "P4/mmm", "property": "magnetic ground state among collinear orders", "method": {"name": "r²SCAN", "program": "dft", "known_error": "On metals of V to Ni other than oxides and halides in our tests, it told rightly whether a magnet has a net moment or is an antiferromagnet in 82 of 96, made strong magnets' net moments 14% too large on average, and gave moments to 13 of 22 that have no magnetic order. Its competing phases and elements may have used any of our builds. Put on one zero, their energies agreed within 0.13 meV per atom in nine of ten, but about one magnetic run in fifty ended in another state."}, "notes": ["The moments are spins alone, and a site's is that within a sphere whose radius is about 0.4 of its atom's shortest bond.", "A label such as Ni1 counts that element's sites, in the structure's order.", "The values with spin–orbit coupling rest on a further run, with no atom moved and the spins started along c. All the others leave it out.", "Moments that are too large can reverse the polarisation's sign, as they do in iron.", "In our tests r²SCAN made most magnetic metals' net moments too large, a few by over half. A weak moment can be several times too large, and even a large one may not be real."], "caution": "Some of these results are doubtful; see the notes after them.", "structure": {"cell": {"a": 2.737, "c": 17.804}, "sites": [["Ni", "2g", 0, 0, 0.099], ["Ni", "2g", 0, 0, 0.2971], ["Pt", "1c", 0.5, 0.5, 0], ["Pt", "2h", 0.5, 0.5, 0.1983], ["Pt", "2h", 0.5, 0.5, 0.3962], ["Zn", "1b", 0, 0, 0.5]], "relaxed_in": "r²SCAN", "starting_structure": "a calculated one from the Alexandria database"}, "values": {"magnetic_order": "ferromagnetic", "kind_of_order_is_decided_in_this_method": false, "net_moment_μB_per_formula_unit": 5.19, "magnetisation_T": 0.45, "site_moments_μB": {"Ni1": 0.97, "Ni2": 1.0, "Pt1": 0.4, "Pt2": 0.41, "Pt3": 0.18}, "spin_polarisation_at_fermi_level_percent": -58, "with_spin_orbit": {"sizes_of_spin_moments_μB": {"Ni": 0.96, "Pt": {"from": 0.17, "to": 0.4}}, "net_spin_moment_μB_per_formula_unit": 5.08}, "without_it_on_the_same_k_points": {"sizes_of_spin_moments_μB": {"Ni": 0.99, "Pt": {"from": 0.18, "to": 0.41}}, "net_spin_moment_μB_per_formula_unit": 5.25}, "list_of_orders": [{"order": "parallel spins", "energy_meV_per_magnetic_atom": 0}, {"order": "spins opposed in none of the Ni1–Ni1 pairs at 2.74 Å, none of the Ni1–Ni2 pairs at 3.53 Å, none of the Ni1–Ni1 pairs at 3.53 Å and all of the Ni2–Ni2 pairs at 7.23 Å", "energy_meV_per_magnetic_atom": 1.2}, {"order": "spins opposed in none of the Ni1–Ni1 pairs at 2.74 Å, all of the Ni1–Ni2 pairs at 3.53 Å, none of the Ni1–Ni1 pairs at 3.53 Å and none of the Ni2–Ni2 pairs at 7.23 Å (0.4 μB on only 1/3 of the Pt)", "energy_meV_per_magnetic_atom": 29}]}, "ground_state": {"method": "r²SCAN", "program": "dft", "energy_above_hull_meV_per_atom": 13}, "notes_on_the_results": {"notes": ["By their coarse meshes of k-points, the list's energies can be several meV off.", "The polarisation is averaged over about 0.1 eV, and is negative since it favours the minority spin.", "The magnetic order is undecided, since the lowest states are too close to rank with confidence. One of them has opposed spins and no net moment, and the values are for another.", "This is the lowest state found from 43 collinear starts. The list's distances and energies, per Ni, are from rougher runs with fewer k-points, on the structure relaxed from parallel spins. With the full k-points, and relaxed only where that promised a gain, the best other state lies 0.8 meV per Ni higher. The list leaves out further states, from +29 up."]}}